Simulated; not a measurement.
{"material": "amorphous Sn₀.₈Hf₀.₂O₂ on GaN", "family": "amorphous insulators on GaN and silicon carbide", "design": {"channel": "GaN", "host": "Sn", "guest": "Hf", "share": 0.2, "nitrogen": 0}, "what": "one periodic stack of amorphous Sn₀.₈Hf₀.₂O₂ and GaN(0001), with two interfaces", "formula": "Ga120Hf8Sn32H18N120O89", "method": "Quenched from the melt with the learned potential PET-MAD, and partly relaxed in r²SCAN with the channel's inner planes held. The barriers use this stack's line-up, HSE06 edges for the channel, and dielectric-dependent PBE0 edges for the vibrating glass. The channel is two mirrored halves, whose backs are capped with hydrogen and face each other across a gap.", "check_against_measurements": {"summary": "Barriers for holes were compared with 18 photoemission values from three groups, mostly of simple oxides on GaN. A change of insulator within one group's values was 0.63 eV off, against 1.03 eV for predicting no change, but among the metal oxides alone it was hardly better than predicting no change. Barriers for electrons failed the same check (1.6 eV off, no better than no change), and oxynitrides, the interface's own dipole and the other properties are unchecked.", "properties": {"barrier for holes": {"bar": "missed, with an error in a change of 0.63 eV, where 0.5 was allowed and predicting no change gives 1.03", "least_change_taken_as_resolved": "0.65 eV"}}, "failed": {"barrier for electrons": "an error in a change of 1.63 eV, against a bar of 0.50 and 1.60 for predicting no change"}}, "known_limit": "Against 12 measured cases on GaN and SiC, ten of this method's conduction edges were within about 0.8 eV, as often high as low. MgO's was about 3 eV too low, and that of an oxide of Al and Ti 1.5 eV too high. So a change in the barrier for electrons between insulators was no better than predicting none.", "caveats": ["By our own rule, a cell is partly crystallised if its cations' strongest Bragg peak is over half a perfect crystal's. Glassy ones have 0.15 to 0.4 of it, and some lie between.", "The hybrid's gaps of these glasses can miss those of real films by about 2 eV either way. Silica's is 9.9 eV against a measured 8.9 (Afanas'ev and Stesmans, 2000), and MgO's barriers on GaN are 2.3 eV for holes and 0.1 for electrons, against a measured 1.2 and 2.8 (Supardan and colleagues, 2019)."], "quench_ps": 13.8, "partly_crystallised": false, "strongest_bragg_peak_of_the_cations": 0.323, "barriers_ev": {"electrons": -0.677, "holes": 1.126}, "r2scan_gap_at_one_k_point_ev": 1.806, "largest_force_left_ev_angstrom": 0.122, "structure_from_learned_potential": {"lattice_angstrom": [[9.567, 5.524, 0.0], [-9.567, 5.524, 0.0], [0.0, 0.0, 46.378]], "sites_fractional": [["Ga", 0.0033, 0.4989, 0.6064], ["Ga", 0.1673, 0.8325, 0.6045], ["Ga", 0.9977, 0.9961, 0.6064], ["Ga", 0.1612, 0.3275, 0.6042], ["Ga", 0.3323, 0.667, 0.604], ["Ga", 0.3304, 0.1631, 0.6048], ["Ga", 0.4988, 0.4994, 0.6037], ["Ga", 0.666, 0.8351, 0.6041], ["Ga", 0.4997, 0.0047, 0.604], ["Ga", 0.6638, 0.3324, 0.6041], ["Ga", 0.8336, 0.6662, 0.6044], ["Ga", 0.8288, 0.1693, 0.6052], ["N", 0.1655, 0.6658, 0.591], ["N", 0.3295, 0.9976, 0.5902], ["N", 0.1631, 0.1623, 0.5909], ["N", 0.3298, 0.4969, 0.5915], ["N", 0.4983, 0.8358, 0.5908], ["N", 0.496, 0.3315, 0.5909], ["N", 0.6671, 0.6664, 0.5905], ["N", 0.835, 0.0037, 0.5921], ["N", 0.6657, 0.1687, 0.5897], ["N", 0.8357, 0.4995, 0.5919], ["N", 0.9995, 0.8319, 0.5914], ["N", 0.9981, 0.3324, 0.5908], ["Ga", 0.1661, 0.6664, 0.5491], ["Ga", 0.3328, 0.9997, 0.5487], ["Ga", 0.166, 0.1657, 0.5492], ["Ga", 0.3326, 0.4993, 0.5491], ["Ga", 0.4998, 0.834, 0.5489], ["Ga", 0.4992, 0.3326, 0.5489], ["Ga", 0.6671, 0.6668, 0.5488], ["Ga", 0.8344, 0.0012, 0.5496], ["Ga", 0.6668, 0.1669, 0.5485], ["Ga", 0.8343, 0.4999, 0.5495], ["Ga", 0.0002, 0.8336, 0.5492], ["Ga", 0.9995, 0.3333, 0.5491], ["N", 0.0, 0.5, 0.5352], ["N", 0.1667, 0.8333, 0.5352], ["N", 0.0, 0.0, 0.5352], ["N", 0.1667, 0.3333, 0.5352], ["N", 0.3333, 0.6667, 0.5352], ["N", 0.3333, 0.1667, 0.5352], ["N", 0.5, 0.5, 0.5352], ["N", 0.6667, 0.8333, 0.5352], ["N", 0.5, 0.0, 0.5352], ["N", 0.6667, 0.3333, 0.5352], ["N", 0.8333, 0.6667, 0.5352], ["N", 0.8333, 0.1667, 0.5352], ["Ga", 0.0, 0.5, 0.493], ["Ga", 0.1667, 0.8333, 0.493], ["Ga", 0.0, 0.0, 0.493], ["Ga", 0.1667, 0.3333, 0.493], ["Ga", 0.3333, 0.6667, 0.493], ["Ga", 0.3333, 0.1667, 0.493], ["Ga", 0.5, 0.5, 0.493], ["Ga", 0.6667, 0.8333, 0.493], ["Ga", 0.5, 0.0, 0.493], ["Ga", 0.6667, 0.3333, 0.493], ["Ga", 0.8333, 0.6667, 0.493], ["Ga", 0.8333, 0.1667, 0.493], ["N", 0.1667, 0.6667, 0.4792], ["N", 0.3333, 1.0, 0.4792], ["N", 0.1667, 0.1667, 0.4792], ["N", 0.3333, 0.5, 0.4792], ["N", 0.5, 0.8333, 0.4792], ["N", 0.5, 0.3333, 0.4792], ["N", 0.6667, 0.6667, 0.4792], ["N", 0.8333, 1.0, 0.4792], ["N", 0.6667, 0.1667, 0.4792], ["N", 0.8333, 0.5, 0.4792], ["N", 0.0, 0.8333, 0.4792], ["N", 1.0, 0.3333, 0.4792], ["Ga", 0.1667, 0.6667, 0.437], ["Ga", 0.3333, 1.0, 0.437], ["Ga", 0.1667, 0.1667, 0.437], ["Ga", 0.3333, 0.5, 0.437], ["Ga", 0.5, 0.8333, 0.437], ["Ga", 0.5, 0.3333, 0.437], ["Ga", 0.6667, 0.6667, 0.437], ["Ga", 0.8333, 1.0, 0.437], ["Ga", 0.6667, 0.1667, 0.437], ["Ga", 0.8333, 0.5, 0.437], ["Ga", 0.0, 0.8333, 0.437], ["Ga", 1.0, 0.3333, 0.437], ["N", 0.0, 0.5, 0.4232], ["N", 0.1667, 0.8333, 0.4232], ["N", 0.0, 0.0, 0.4232], ["N", 0.1667, 0.3333, 0.4232], ["N", 0.3333, 0.6667, 0.4232], ["N", 0.3333, 0.1667, 0.4232], ["N", 0.5, 0.5, 0.4232], ["N", 0.6667, 0.8333, 0.4232], ["N", 0.5, 0.0, 0.4232], ["N", 0.6667, 0.3333, 0.4232], ["N", 0.8333, 0.6667, 0.4232], ["N", 0.8333, 0.1667, 0.4232], ["Ga", 0.0, 0.5, 0.381], ["Ga", 0.1667, 0.8333, 0.381], ["Ga", 0.0, 0.0, 0.381], ["Ga", 0.1667, 0.3333, 0.381], ["Ga", 0.3333, 0.6667, 0.381], ["Ga", 0.3333, 0.1667, 0.381], ["Ga", 0.5, 0.5, 0.381], ["Ga", 0.6667, 0.8333, 0.381], ["Ga", 0.5, 0.0, 0.381], ["Ga", 0.6667, 0.3333, 0.381], ["Ga", 0.8333, 0.6667, 0.381], ["Ga", 0.8333, 0.1667, 0.381], ["N", 0.1667, 0.6667, 0.3672], ["N", 0.3333, 1.0, 0.3672], ["N", 0.1667, 0.1667, 0.3672], ["N", 0.3333, 0.5, 0.3672], ["N", 0.5, 0.8333, 0.3672], ["N", 0.5, 0.3333, 0.3672], ["N", 0.6667, 0.6667, 0.3672], ["N", 0.8333, 1.0, 0.3672], ["N", 0.6667, 0.1667, 0.3672], ["N", 0.8333, 0.5, 0.3672], ["N", 0.0, 0.8333, 0.3672], ["N", 1.0, 0.3333, 0.3672], ["H", 0.3333, 1.0, 0.3452], ["H", 0.1667, 0.1667, 0.3452], ["H", 0.3333, 0.5, 0.3452], ["H", 0.5, 0.8333, 0.3452], ["H", 0.6667, 0.6667, 0.3452], ["H", 0.6667, 0.1667, 0.3452], ["H", 0.8333, 0.5, 0.3452], ["H", 0.0, 0.8333, 0.3452], ["H", 1.0, 0.3333, 0.3452], ["Ga", 0.9984, 0.4988, 0.0009], ["Ga", 0.1662, 0.8331, 0.0004], ["Ga", 0.004, 0.0015, 0.0002], ["Ga", 0.1685, 0.3363, 0.998], ["Ga", 0.3356, 0.671, 0.9992], ["Ga", 0.3363, 0.1699, 0.9977], ["Ga", 0.5015, 0.5012, 0.0023], ["Ga", 0.6677, 0.8346, 0.0003], ["Ga", 0.5031, 0.0009, 0.9988], ["Ga", 0.6692, 0.3343, 0.9996], ["Ga", 0.8348, 0.6678, 0.9997], ["Ga", 0.8367, 0.1696, 0.0013], ["N", 0.1682, 0.668, 0.0143], ["N", 0.3353, 0.0019, 0.0122], ["N", 0.169, 0.1689, 0.0131], ["N", 0.334, 0.5036, 0.0136], ["N", 0.5026, 0.835, 0.0138], ["N", 0.5016, 0.3334, 0.014], ["N", 0.6692, 0.6692, 0.014], ["N", 0.8356, 0.0004, 0.0135], ["N", 0.6682, 0.1665, 0.0142], ["N", 0.8336, 0.5029, 0.0142], ["N", 0.0003, 0.8343, 0.0141], ["N", 0.0032, 0.3339, 0.0142], ["Ga", 0.1672, 0.6669, 0.0558], ["Ga", 0.334, 0.0008, 0.055], ["Ga", 0.1676, 0.1675, 0.0552], ["Ga", 0.3326, 0.5005, 0.0556], ["Ga", 0.5001, 0.8335, 0.0557], ["Ga", 0.5001, 0.3325, 0.0557], ["Ga", 0.6675, 0.6673, 0.056], ["Ga", 0.8338, 1.0, 0.0558], ["Ga", 0.6666, 0.1665, 0.0558], ["Ga", 0.8332, 0.5003, 0.0558], ["Ga", 1.0, 0.8333, 0.0559], ["Ga", 0.0011, 0.3335, 0.0559], ["N", 0.0, 0.5, 0.0698], ["N", 0.1667, 0.8333, 0.0698], ["N", 0.0, 0.0, 0.0698], ["N", 0.1667, 0.3333, 0.0698], ["N", 0.3333, 0.6667, 0.0698], ["N", 0.3333, 0.1667, 0.0698], ["N", 0.5, 0.5, 0.0698], ["N", 0.6667, 0.8333, 0.0698], ["N", 0.5, 0.0, 0.0698], ["N", 0.6667, 0.3333, 0.0698], ["N", 0.8333, 0.6667, 0.0698], ["N", 0.8333, 0.1667, 0.0698], ["Ga", 0.0, 0.5, 0.112], ["Ga", 0.1667, 0.8333, 0.112], ["Ga", 0.0, 0.0, 0.112], ["Ga", 0.1667, 0.3333, 0.112], ["Ga", 0.3333, 0.6667, 0.112], ["Ga", 0.3333, 0.1667, 0.112], ["Ga", 0.5, 0.5, 0.112], ["Ga", 0.6667, 0.8333, 0.112], ["Ga", 0.5, 0.0, 0.112], ["Ga", 0.6667, 0.3333, 0.112], ["Ga", 0.8333, 0.6667, 0.112], ["Ga", 0.8333, 0.1667, 0.112], ["N", 0.1667, 0.6667, 0.1258], ["N", 0.3333, 1.0, 0.1258], ["N", 0.1667, 0.1667, 0.1258], ["N", 0.3333, 0.5, 0.1258], ["N", 0.5, 0.8333, 0.1258], ["N", 0.5, 0.3333, 0.1258], ["N", 0.6667, 0.6667, 0.1258], ["N", 0.8333, 1.0, 0.1258], ["N", 0.6667, 0.1667, 0.1258], ["N", 0.8333, 0.5, 0.1258], ["N", 0.0, 0.8333, 0.1258], ["N", 1.0, 0.3333, 0.1258], ["Ga", 0.1667, 0.6667, 0.168], ["Ga", 0.3333, 1.0, 0.168], ["Ga", 0.1667, 0.1667, 0.168], ["Ga", 0.3333, 0.5, 0.168], ["Ga", 0.5, 0.8333, 0.168], ["Ga", 0.5, 0.3333, 0.168], ["Ga", 0.6667, 0.6667, 0.168], ["Ga", 0.8333, 1.0, 0.168], ["Ga", 0.6667, 0.1667, 0.168], ["Ga", 0.8333, 0.5, 0.168], ["Ga", 0.0, 0.8333, 0.168], ["Ga", 1.0, 0.3333, 0.168], ["N", 0.0, 0.5, 0.1818], ["N", 0.1667, 0.8333, 0.1818], ["N", 0.0, 0.0, 0.1818], ["N", 0.1667, 0.3333, 0.1818], ["N", 0.3333, 0.6667, 0.1818], ["N", 0.3333, 0.1667, 0.1818], ["N", 0.5, 0.5, 0.1818], ["N", 0.6667, 0.8333, 0.1818], ["N", 0.5, 0.0, 0.1818], ["N", 0.6667, 0.3333, 0.1818], ["N", 0.8333, 0.6667, 0.1818], ["N", 0.8333, 0.1667, 0.1818], ["Ga", 0.0, 0.5, 0.224], ["Ga", 0.1667, 0.8333, 0.224], ["Ga", 0.0, 0.0, 0.224], ["Ga", 0.1667, 0.3333, 0.224], ["Ga", 0.3333, 0.6667, 0.224], ["Ga", 0.3333, 0.1667, 0.224], ["Ga", 0.5, 0.5, 0.224], ["Ga", 0.6667, 0.8333, 0.224], ["Ga", 0.5, 0.0, 0.224], ["Ga", 0.6667, 0.3333, 0.224], ["Ga", 0.8333, 0.6667, 0.224], ["Ga", 0.8333, 0.1667, 0.224], ["N", 0.1667, 0.6667, 0.2378], ["N", 0.3333, 1.0, 0.2378], ["N", 0.1667, 0.1667, 0.2378], ["N", 0.3333, 0.5, 0.2378], ["N", 0.5, 0.8333, 0.2378], ["N", 0.5, 0.3333, 0.2378], ["N", 0.6667, 0.6667, 0.2378], ["N", 0.8333, 1.0, 0.2378], ["N", 0.6667, 0.1667, 0.2378], ["N", 0.8333, 0.5, 0.2378], ["N", 0.0, 0.8333, 0.2378], ["N", 1.0, 0.3333, 0.2378], ["H", 0.3333, 1.0, 0.2598], ["H", 0.1667, 0.1667, 0.2598], ["H", 0.3333, 0.5, 0.2598], ["H", 0.5, 0.8333, 0.2598], ["H", 0.6667, 0.6667, 0.2598], ["H", 0.6667, 0.1667, 0.2598], ["H", 0.8333, 0.5, 0.2598], ["H", 0.0, 0.8333, 0.2598], ["H", 1.0, 0.3333, 0.2598], ["Sn", 0.8543, 0.5823, 0.8402], ["O", 0.1704, 0.162, 0.7477], ["O", 0.0071, 0.1699, 0.6949], ["Sn", 0.0146, 0.3281, 0.8904], ["O", 0.358, 0.7925, 0.7517], ["O", 0.4024, 0.6885, 0.697], ["O", 0.1222, 0.7272, 0.7907], ["O", 0.5559, 0.0181, 0.6884], ["O", 0.4798, 0.2677, 0.8587], ["Sn", 0.8297, 0.0956, 0.724], ["O", 0.0323, 0.69, 0.9103], ["O", 0.8844, 0.9633, 0.7451], ["Sn", 0.0266, 0.0122, 0.7778], ["Sn", 0.41, 0.6499, 0.7723], ["Sn", 0.8803, 0.5685, 0.7236], ["Sn", 0.5932, 0.1553, 0.7746], ["O", 0.3046, 0.8223, 0.9132], ["O", 0.8118, 0.2092, 0.6435], ["O", 0.5706, 0.7629, 0.7459], ["Hf", 0.4593, 0.8759, 0.8406], ["Sn", 0.1528, 0.1483, 0.6692], ["O", 0.1879, 0.35, 0.9589], ["Sn", 0.7374, 0.769, 0.7274], ["O", 0.2546, 0.6889, 0.858], ["O", 0.6892, 0.0136, 0.9165], ["O", 0.3523, 0.7174, 0.8076], ["O", 0.9838, 0.1356, 0.8021], ["O", 0.9709, 0.2611, 0.7484], ["O", 0.3428, 0.6688, 0.6436], ["O", 0.689, 0.3343, 0.9612], ["O", 0.9443, 0.23, 0.8508], ["O", 0.7431, 0.6675, 0.8563], ["O", 0.4816, 0.3858, 0.7429], ["Sn", 0.3464, 0.3473, 0.9406], ["O", 0.3303, 0.9627, 0.8512], ["O", 0.3008, 0.1421, 0.6439], ["O", 0.6466, 0.0522, 0.7448], ["O", 0.7733, 0.1939, 0.7964], ["O", 0.6653, 0.8408, 0.6427], ["Sn", 0.9253, 0.3805, 0.7779], ["O", 0.835, 0.9388, 0.8507], ["O", 0.6506, 0.5193, 0.9112], ["O", 0.5022, 0.0704, 0.6403], ["O", 0.9953, 0.989, 0.9595], ["O", 0.825, 0.2911, 0.9015], ["O", 0.2015, 0.0141, 0.793], ["O", 0.3064, 0.3061, 0.8114], ["Sn", 0.5609, 0.472, 0.8734], ["O", 0.3635, 0.3998, 0.8995], ["Sn", 0.1409, 0.6129, 0.8212], ["Hf", 0.2871, 0.8915, 0.7779], ["O", 0.5129, 0.5198, 0.6438], ["Sn", 0.1871, 0.8223, 0.8799], ["O", 0.6227, 0.6305, 0.6928], ["O", 0.828, 0.6872, 0.9594], ["O", 0.7075, 0.9103, 0.7032], ["O", 0.8418, 0.6673, 0.6452], ["O", 0.4753, 0.5713, 0.8534], ["Sn", 0.3581, 0.2007, 0.728], ["O", 0.49, 0.6705, 0.9187], ["O", 0.4653, 0.1917, 0.6921], ["O", 0.8811, 0.8396, 0.7968], ["Sn", 0.67, 0.5154, 0.6668], ["Sn", 0.3476, 0.0053, 0.6702], ["O", 0.3434, 0.1863, 0.9584], ["O", 0.6365, 0.0759, 0.8488], ["Sn", 0.7024, 0.7372, 0.8189], ["O", 0.1796, 0.4217, 0.861], ["O", 0.512, 0.2605, 0.7973], ["O", 0.9294, 0.477, 0.8182], ["Sn", 0.5209, 0.6927, 0.6652], ["Sn", 0.8481, 0.0131, 0.9375], ["Hf", 0.6408, 0.2256, 0.8737], ["Sn", 0.9961, 0.0078, 0.8762], ["O", 0.8247, 0.2488, 0.6985], ["O", 0.5415, 0.5979, 0.7915], ["O", 0.1349, 0.8096, 0.9611], ["O", 0.0039, 0.9714, 0.6466], ["O", 0.0256, 0.6463, 0.6898], ["O", 0.0091, 0.5, 0.9624], ["O", 0.2768, 0.489, 0.7515], ["Sn", 0.6065, 0.4546, 0.7759], ["O", 0.5078, 0.5082, 0.9624], ["O", 0.1139, 0.9482, 0.8979], ["O", 0.1357, 0.4543, 0.6957], ["O", 0.1158, 0.4341, 0.8006], ["O", 0.2998, 0.8425, 0.6958], ["O", 0.7297, 0.3561, 0.7616], ["Sn", 0.9995, 0.8272, 0.935], ["O", 0.8458, 0.8527, 0.9132], ["O", 0.4008, 0.0661, 0.7487], ["O", 0.6311, 0.8763, 0.816], ["O", 0.1197, 0.2799, 0.6433], ["Hf", 0.1507, 0.6427, 0.9392], ["O", 0.9976, 0.1459, 0.906], ["Sn", 0.3504, 0.5853, 0.883], ["O", 0.2819, 0.2926, 0.6991], ["Hf", 0.207, 0.6493, 0.6777], ["O", 0.0494, 0.7251, 0.8472], ["O", 0.6732, 0.8349, 0.959], ["O", 0.7514, 0.6119, 0.748], ["Hf", 0.4901, 0.8533, 0.9268], ["O", 0.3382, 0.7113, 0.9602], ["O", 0.7353, 0.4289, 0.6957], ["Sn", 0.9851, 0.3177, 0.6683], ["Sn", 0.0105, 0.81, 0.671], ["O", 0.1693, 0.994, 0.6907], ["O", 0.1764, 0.8263, 0.6453], ["O", 0.5322, 0.0054, 0.9596], ["Sn", 0.6555, 0.6611, 0.9365], ["O", 0.7337, 0.5632, 0.8074], ["O", 0.0012, 0.5303, 0.7476], ["O", 0.0478, 0.4988, 0.6451], ["O", 0.7353, 0.4302, 0.866], ["Hf", 0.6555, 0.2125, 0.6748], ["Sn", 0.1602, 0.3324, 0.7279], ["Sn", 0.6873, 0.1861, 0.9388], ["O", 0.1653, 0.5113, 0.9091], ["Hf", 0.3394, 0.1584, 0.8258], ["O", 0.458, 0.9979, 0.8018], ["Sn", 0.5002, 0.8768, 0.7196], ["Sn", 0.1345, 0.2909, 0.8272], ["O", 0.4874, 0.8181, 0.8792], ["Sn", 0.7978, 0.0711, 0.8267], ["O", 0.8435, 0.1655, 0.9609], ["O", 0.1521, 0.1278, 0.8492], ["O", 0.8935, 0.7582, 0.7065], ["O", 0.5436, 0.1541, 0.9089], ["O", 0.6574, 0.356, 0.6434]]}, "structure_after_r2scan": {"lattice_angstrom": [[9.567, 5.524, 0.0], [-9.567, 5.524, 0.0], [0.0, 0.0, 46.378]], "sites_fractional": [["Ga", 0.0031, 0.4991, 0.6065], ["Ga", 0.167, 0.832, 0.6049], ["Ga", 0.9971, 0.9958, 0.6066], ["Ga", 0.1606, 0.3274, 0.6044], ["Ga", 0.332, 0.667, 0.6042], ["Ga", 0.3293, 0.1631, 0.605], ["Ga", 0.4978, 0.4995, 0.6037], ["Ga", 0.6655, 0.835, 0.6045], ["Ga", 0.4987, 0.0045, 0.6044], ["Ga", 0.6632, 0.3329, 0.6041], ["Ga", 0.833, 0.6661, 0.6046], ["Ga", 0.828, 0.1692, 0.6053], ["N", 0.1653, 0.666, 0.5912], ["N", 0.3292, 0.9978, 0.5906], ["N", 0.1622, 0.1622, 0.5912], ["N", 0.329, 0.4969, 0.5916], ["N", 0.498, 0.8359, 0.591], ["N", 0.4951, 0.3315, 0.591], ["N", 0.6669, 0.6666, 0.5908], ["N", 0.8344, 0.0034, 0.5924], ["N", 0.6645, 0.1685, 0.5901], ["N", 0.8354, 0.4997, 0.5921], ["N", 0.9994, 0.8318, 0.5917], ["N", 0.9976, 0.3325, 0.591], ["Ga", 0.1662, 0.6665, 0.5491], ["Ga", 0.3328, 0.9997, 0.5489], ["Ga", 0.1659, 0.1658, 0.5492], ["Ga", 0.3324, 0.4993, 0.5491], ["Ga", 0.4998, 0.8342, 0.549], ["Ga", 0.499, 0.3327, 0.5489], ["Ga", 0.6671, 0.6669, 0.5488], ["Ga", 0.8342, 0.0011, 0.5497], ["Ga", 0.6666, 0.1668, 0.5486], ["Ga", 0.8343, 0.5, 0.5495], ["Ga", 0.0002, 0.8335, 0.5493], ["Ga", 0.9995, 0.3334, 0.5492], ["N", 0.0, 0.5, 0.5352], ["N", 0.1667, 0.8333, 0.5352], ["N", 0.0, 0.0, 0.5352], ["N", 0.1667, 0.3333, 0.5352], ["N", 0.3333, 0.6667, 0.5352], ["N", 0.3333, 0.1667, 0.5352], ["N", 0.5, 0.5, 0.5352], ["N", 0.6667, 0.8333, 0.5352], ["N", 0.5, 0.0, 0.5352], ["N", 0.6667, 0.3333, 0.5352], ["N", 0.8333, 0.6667, 0.5352], ["N", 0.8333, 0.1667, 0.5352], ["Ga", 0.0, 0.5, 0.493], ["Ga", 0.1667, 0.8333, 0.493], ["Ga", 0.0, 0.0, 0.493], ["Ga", 0.1667, 0.3333, 0.493], ["Ga", 0.3333, 0.6667, 0.493], ["Ga", 0.3333, 0.1667, 0.493], ["Ga", 0.5, 0.5, 0.493], ["Ga", 0.6667, 0.8333, 0.493], ["Ga", 0.5, 0.0, 0.493], ["Ga", 0.6667, 0.3333, 0.493], ["Ga", 0.8333, 0.6667, 0.493], ["Ga", 0.8333, 0.1667, 0.493], ["N", 0.1667, 0.6667, 0.4792], ["N", 0.3333, 1.0, 0.4792], ["N", 0.1667, 0.1667, 0.4792], ["N", 0.3333, 0.5, 0.4792], ["N", 0.5, 0.8333, 0.4792], ["N", 0.5, 0.3333, 0.4792], ["N", 0.6667, 0.6667, 0.4792], ["N", 0.8333, 1.0, 0.4792], ["N", 0.6667, 0.1667, 0.4792], ["N", 0.8333, 0.5, 0.4792], ["N", 0.0, 0.8333, 0.4792], ["N", 1.0, 0.3333, 0.4792], ["Ga", 0.1667, 0.6667, 0.437], ["Ga", 0.3333, 1.0, 0.437], ["Ga", 0.1667, 0.1667, 0.437], ["Ga", 0.3333, 0.5, 0.437], ["Ga", 0.5, 0.8333, 0.437], ["Ga", 0.5, 0.3333, 0.437], ["Ga", 0.6667, 0.6667, 0.437], ["Ga", 0.8333, 1.0, 0.437], ["Ga", 0.6667, 0.1667, 0.437], ["Ga", 0.8333, 0.5, 0.437], ["Ga", 0.0, 0.8333, 0.437], ["Ga", 1.0, 0.3333, 0.437], ["N", 0.0, 0.5, 0.4232], ["N", 0.1667, 0.8333, 0.4232], ["N", 0.0, 0.0, 0.4232], ["N", 0.1667, 0.3333, 0.4232], ["N", 0.3333, 0.6667, 0.4232], ["N", 0.3333, 0.1667, 0.4232], ["N", 0.5, 0.5, 0.4232], ["N", 0.6667, 0.8333, 0.4232], ["N", 0.5, 0.0, 0.4232], ["N", 0.6667, 0.3333, 0.4232], ["N", 0.8333, 0.6667, 0.4232], ["N", 0.8333, 0.1667, 0.4232], ["Ga", 0.0, 0.5, 0.381], ["Ga", 0.1667, 0.8333, 0.381], ["Ga", 0.0, 0.0, 0.381], ["Ga", 0.1667, 0.3333, 0.381], ["Ga", 0.3333, 0.6667, 0.381], ["Ga", 0.3333, 0.1667, 0.381], ["Ga", 0.5, 0.5, 0.381], ["Ga", 0.6667, 0.8333, 0.381], ["Ga", 0.5, 0.0, 0.381], ["Ga", 0.6667, 0.3333, 0.381], ["Ga", 0.8333, 0.6667, 0.381], ["Ga", 0.8333, 0.1667, 0.381], ["N", 0.1667, 0.6667, 0.3672], ["N", 0.3333, 1.0, 0.3672], ["N", 0.1667, 0.1667, 0.3672], ["N", 0.3333, 0.5, 0.3672], ["N", 0.5, 0.8333, 0.3672], ["N", 0.5, 0.3333, 0.3672], ["N", 0.6667, 0.6667, 0.3672], ["N", 0.8333, 1.0, 0.3672], ["N", 0.6667, 0.1667, 0.3672], ["N", 0.8333, 0.5, 0.3672], ["N", 0.0, 0.8333, 0.3672], ["N", 1.0, 0.3333, 0.3672], ["H", 0.3333, 1.0, 0.3452], ["H", 0.1667, 0.1667, 0.3452], ["H", 0.3333, 0.5, 0.3452], ["H", 0.5, 0.8333, 0.3452], ["H", 0.6667, 0.6667, 0.3452], ["H", 0.6667, 0.1667, 0.3452], ["H", 0.8333, 0.5, 0.3452], ["H", 0.0, 0.8333, 0.3452], ["H", 1.0, 0.3333, 0.3452], ["Ga", 0.9993, 0.4987, 0.0009], ["Ga", 0.1667, 0.8323, 0.0009], ["Ga", 0.0034, 0.0017, 0.0003], ["Ga", 0.1684, 0.3354, 0.9985], ["Ga", 0.3353, 0.6701, 0.9994], ["Ga", 0.3361, 0.169, 0.9982], ["Ga", 0.5011, 0.5, 0.0024], ["Ga", 0.6683, 0.8342, 1.0], ["Ga", 0.5035, 0.0007, 0.9991], ["Ga", 0.6694, 0.3335, 0.9996], ["Ga", 0.835, 0.6673, 0.0], ["Ga", 0.8367, 0.1687, 0.0007], ["N", 0.1687, 0.6673, 0.0144], ["N", 0.3358, 0.0013, 0.0124], ["N", 0.1688, 0.168, 0.0133], ["N", 0.3342, 0.5031, 0.0136], ["N", 0.503, 0.8343, 0.0136], ["N", 0.5022, 0.333, 0.014], ["N", 0.6691, 0.6687, 0.0138], ["N", 0.8353, 0.0001, 0.0134], ["N", 0.669, 0.1661, 0.0141], ["N", 0.8341, 0.5023, 0.014], ["N", 0.0005, 0.8344, 0.014], ["N", 0.0026, 0.3329, 0.014], ["Ga", 0.1672, 0.6667, 0.056], ["Ga", 0.3341, 0.0008, 0.0552], ["Ga", 0.1674, 0.1673, 0.0554], ["Ga", 0.3326, 0.5005, 0.0557], ["Ga", 0.5002, 0.8335, 0.0556], ["Ga", 0.5002, 0.3325, 0.0558], ["Ga", 0.6673, 0.6673, 0.056], ["Ga", 0.8336, 0.0001, 0.0558], ["Ga", 0.6668, 0.1666, 0.0558], ["Ga", 0.8332, 0.5003, 0.0558], ["Ga", 0.9999, 0.8334, 0.056], ["Ga", 0.0008, 0.3333, 0.0558], ["N", 0.0, 0.5, 0.0698], ["N", 0.1667, 0.8333, 0.0698], ["N", 0.0, 0.0, 0.0698], ["N", 0.1667, 0.3333, 0.0698], ["N", 0.3333, 0.6667, 0.0698], ["N", 0.3333, 0.1667, 0.0698], ["N", 0.5, 0.5, 0.0698], ["N", 0.6667, 0.8333, 0.0698], ["N", 0.5, 0.0, 0.0698], ["N", 0.6667, 0.3333, 0.0698], ["N", 0.8333, 0.6667, 0.0698], ["N", 0.8333, 0.1667, 0.0698], ["Ga", 0.0, 0.5, 0.112], ["Ga", 0.1667, 0.8333, 0.112], ["Ga", 0.0, 0.0, 0.112], ["Ga", 0.1667, 0.3333, 0.112], ["Ga", 0.3333, 0.6667, 0.112], ["Ga", 0.3333, 0.1667, 0.112], ["Ga", 0.5, 0.5, 0.112], ["Ga", 0.6667, 0.8333, 0.112], ["Ga", 0.5, 0.0, 0.112], ["Ga", 0.6667, 0.3333, 0.112], ["Ga", 0.8333, 0.6667, 0.112], ["Ga", 0.8333, 0.1667, 0.112], ["N", 0.1667, 0.6667, 0.1258], ["N", 0.3333, 1.0, 0.1258], ["N", 0.1667, 0.1667, 0.1258], ["N", 0.3333, 0.5, 0.1258], ["N", 0.5, 0.8333, 0.1258], ["N", 0.5, 0.3333, 0.1258], ["N", 0.6667, 0.6667, 0.1258], ["N", 0.8333, 1.0, 0.1258], ["N", 0.6667, 0.1667, 0.1258], ["N", 0.8333, 0.5, 0.1258], ["N", 0.0, 0.8333, 0.1258], ["N", 1.0, 0.3333, 0.1258], ["Ga", 0.1667, 0.6667, 0.168], ["Ga", 0.3333, 1.0, 0.168], ["Ga", 0.1667, 0.1667, 0.168], ["Ga", 0.3333, 0.5, 0.168], ["Ga", 0.5, 0.8333, 0.168], ["Ga", 0.5, 0.3333, 0.168], ["Ga", 0.6667, 0.6667, 0.168], ["Ga", 0.8333, 1.0, 0.168], ["Ga", 0.6667, 0.1667, 0.168], ["Ga", 0.8333, 0.5, 0.168], ["Ga", 0.0, 0.8333, 0.168], ["Ga", 1.0, 0.3333, 0.168], ["N", 0.0, 0.5, 0.1818], ["N", 0.1667, 0.8333, 0.1818], ["N", 0.0, 0.0, 0.1818], ["N", 0.1667, 0.3333, 0.1818], ["N", 0.3333, 0.6667, 0.1818], ["N", 0.3333, 0.1667, 0.1818], ["N", 0.5, 0.5, 0.1818], ["N", 0.6667, 0.8333, 0.1818], ["N", 0.5, 0.0, 0.1818], ["N", 0.6667, 0.3333, 0.1818], ["N", 0.8333, 0.6667, 0.1818], ["N", 0.8333, 0.1667, 0.1818], ["Ga", 0.0, 0.5, 0.224], ["Ga", 0.1667, 0.8333, 0.224], ["Ga", 0.0, 0.0, 0.224], ["Ga", 0.1667, 0.3333, 0.224], ["Ga", 0.3333, 0.6667, 0.224], ["Ga", 0.3333, 0.1667, 0.224], ["Ga", 0.5, 0.5, 0.224], ["Ga", 0.6667, 0.8333, 0.224], ["Ga", 0.5, 0.0, 0.224], ["Ga", 0.6667, 0.3333, 0.224], ["Ga", 0.8333, 0.6667, 0.224], ["Ga", 0.8333, 0.1667, 0.224], ["N", 0.1667, 0.6667, 0.2378], ["N", 0.3333, 1.0, 0.2378], ["N", 0.1667, 0.1667, 0.2378], ["N", 0.3333, 0.5, 0.2378], ["N", 0.5, 0.8333, 0.2378], ["N", 0.5, 0.3333, 0.2378], ["N", 0.6667, 0.6667, 0.2378], ["N", 0.8333, 1.0, 0.2378], ["N", 0.6667, 0.1667, 0.2378], ["N", 0.8333, 0.5, 0.2378], ["N", 0.0, 0.8333, 0.2378], ["N", 1.0, 0.3333, 0.2378], ["H", 0.3333, 1.0, 0.2598], ["H", 0.1667, 0.1667, 0.2598], ["H", 0.3333, 0.5, 0.2598], ["H", 0.5, 0.8333, 0.2598], ["H", 0.6667, 0.6667, 0.2598], ["H", 0.6667, 0.1667, 0.2598], ["H", 0.8333, 0.5, 0.2598], ["H", 0.0, 0.8333, 0.2598], ["H", 1.0, 0.3333, 0.2598], ["Sn", 0.8722, 0.6059, 0.8418], ["O", 0.1693, 0.1646, 0.7481], ["O", 0.0045, 0.1693, 0.6949], ["Sn", 0.0135, 0.3191, 0.8899], ["O", 0.3573, 0.7877, 0.7541], ["O", 0.4006, 0.6872, 0.6976], ["O", 0.1497, 0.7329, 0.8], ["O", 0.5562, 0.0232, 0.6915], ["O", 0.4853, 0.2691, 0.8581], ["Sn", 0.8252, 0.0946, 0.7236], ["O", 0.035, 0.6937, 0.9104], ["O", 0.8828, 0.9642, 0.7442], ["Sn", 0.021, 0.0118, 0.7771], ["Sn", 0.4132, 0.6451, 0.7734], ["Sn", 0.8785, 0.5676, 0.7238], ["Sn", 0.5876, 0.1497, 0.7749], ["O", 0.3087, 0.8267, 0.9136], ["O", 0.8111, 0.2076, 0.6439], ["O", 0.5699, 0.7589, 0.7467], ["Hf", 0.4481, 0.87, 0.8405], ["Sn", 0.1517, 0.1483, 0.6696], ["O", 0.1856, 0.3446, 0.9593], ["Sn", 0.7362, 0.7678, 0.7276], ["O", 0.2269, 0.7047, 0.858], ["O", 0.6829, 0.006, 0.9159], ["O", 0.3614, 0.6862, 0.8125], ["O", 0.9744, 0.1277, 0.8021], ["O", 0.9649, 0.2627, 0.748], ["O", 0.3422, 0.6694, 0.644], ["O", 0.6881, 0.3303, 0.9611], ["O", 0.9432, 0.2306, 0.8503], ["O", 0.7346, 0.6664, 0.8561], ["O", 0.484, 0.3865, 0.7448], ["Sn", 0.3429, 0.341, 0.9407], ["O", 0.337, 0.9778, 0.8529], ["O", 0.2985, 0.1399, 0.6443], ["O", 0.6456, 0.0459, 0.7467], ["O", 0.7677, 0.1966, 0.7983], ["O", 0.6643, 0.8408, 0.6432], ["Sn", 0.9199, 0.3792, 0.7785], ["O", 0.8299, 0.9338, 0.8497], ["O", 0.6399, 0.5088, 0.9114], ["O", 0.5005, 0.062, 0.6417], ["O", 0.9915, 0.987, 0.9596], ["O", 0.8266, 0.2881, 0.9011], ["O", 0.1921, 0.0087, 0.7922], ["O", 0.3028, 0.299, 0.8125], ["Sn", 0.5701, 0.472, 0.872], ["O", 0.3489, 0.3888, 0.8997], ["Sn", 0.1538, 0.5834, 0.8237], ["Hf", 0.2729, 0.8871, 0.7769], ["O", 0.511, 0.5197, 0.644], ["Sn", 0.1902, 0.8397, 0.8815], ["O", 0.6225, 0.6299, 0.6929], ["O", 0.8292, 0.6844, 0.9594], ["O", 0.7009, 0.9067, 0.7036], ["O", 0.8405, 0.666, 0.6457], ["O", 0.4673, 0.5532, 0.8533], ["Sn", 0.3599, 0.2058, 0.7285], ["O", 0.4928, 0.6675, 0.9188], ["O", 0.463, 0.1947, 0.6921], ["O", 0.8764, 0.8353, 0.7949], ["Sn", 0.6674, 0.5136, 0.6667], ["Sn", 0.3456, 0.0055, 0.6711], ["O", 0.3413, 0.1817, 0.9588], ["O", 0.6291, 0.068, 0.8495], ["Sn", 0.7035, 0.7404, 0.8188], ["O", 0.1779, 0.4396, 0.8563], ["O", 0.5124, 0.2569, 0.798], ["O", 0.9439, 0.4905, 0.8231], ["Sn", 0.5201, 0.6929, 0.6656], ["Sn", 0.848, 0.0106, 0.9356], ["Hf", 0.6478, 0.2303, 0.8731], ["Sn", 0.9899, 0.9705, 0.8743], ["O", 0.8231, 0.2501, 0.6986], ["O", 0.5471, 0.5945, 0.7921], ["O", 0.1365, 0.8059, 0.9616], ["O", 0.0025, 0.9713, 0.647], ["O", 0.0256, 0.6472, 0.6909], ["O", 0.0122, 0.5006, 0.9623], ["O", 0.2763, 0.4886, 0.7519], ["Sn", 0.6131, 0.4549, 0.7774], ["O", 0.5059, 0.5037, 0.9623], ["O", 0.1286, 0.9658, 0.903], ["O", 0.1321, 0.4546, 0.6964], ["O", 0.1016, 0.413, 0.7989], ["O", 0.2996, 0.8423, 0.6968], ["O", 0.7283, 0.3522, 0.7617], ["Sn", 0.0037, 0.8299, 0.9362], ["O", 0.8472, 0.8455, 0.9123], ["O", 0.4016, 0.0685, 0.7484], ["O", 0.6258, 0.8753, 0.8153], ["O", 0.1206, 0.2817, 0.6438], ["Hf", 0.1497, 0.6396, 0.9383], ["O", 0.9907, 0.133, 0.9033], ["Sn", 0.354, 0.5732, 0.8841], ["O", 0.2802, 0.2936, 0.6996], ["Hf", 0.2057, 0.6491, 0.6779], ["O", 0.0181, 0.8001, 0.8559], ["O", 0.6749, 0.8323, 0.9586], ["O", 0.7505, 0.6107, 0.7481], ["Hf", 0.4872, 0.8473, 0.9277], ["O", 0.3366, 0.7057, 0.9599], ["O", 0.7339, 0.4291, 0.696], ["Sn", 0.9842, 0.3179, 0.6684], ["Sn", 0.0083, 0.8099, 0.6711], ["O", 0.167, 0.9931, 0.6913], ["O", 0.1748, 0.8244, 0.6461], ["O", 0.5315, 0.002, 0.9597], ["Sn", 0.6563, 0.6557, 0.9368], ["O", 0.7467, 0.5651, 0.8081], ["O", 0.999, 0.5452, 0.7516], ["O", 0.0456, 0.4997, 0.6456], ["O", 0.7457, 0.4388, 0.8653], ["Hf", 0.653, 0.21, 0.675], ["Sn", 0.1566, 0.3316, 0.7284], ["Sn", 0.6846, 0.1822, 0.9385], ["O", 0.164, 0.5036, 0.908], ["Hf", 0.3393, 0.152, 0.827], ["O", 0.442, 0.9865, 0.801], ["Sn", 0.4966, 0.8729, 0.721], ["Sn", 0.1283, 0.2769, 0.8275], ["O", 0.4706, 0.7941, 0.8771], ["Sn", 0.7915, 0.0677, 0.8273], ["O", 0.8406, 0.16, 0.9601], ["O", 0.1476, 0.1179, 0.8496], ["O", 0.8952, 0.7614, 0.7071], ["O", 0.5481, 0.1615, 0.9079], ["O", 0.653, 0.3529, 0.6435]]}, "definitions": "The barrier for holes is the channel's valence edge less the insulator's, and that for electrons is the insulator's conduction edge less the channel's. By our own rule, the glass's valence edge passes over one filled level for every 20 anions, which in oxides usually puts it 0.2 to 0.7 eV under the highest, and with nitrogen can put it further. Its conduction edge passes over up to as many empty levels that are spread over fewer than ten atoms.", "run_times": ["r²SCAN and HSE06 on the channel's crystal (4 atoms): 11 s on 16 vCPUs (Intel Xeon).", "melt, quench and vibrations of the glass with PET-MAD, 6 runs (105 atoms): 2,421 to 2,535 s each on 4 vCPUs (AMD EPYC).", "r²SCAN relaxation of the glass in the DFT code, 6 runs (105 atoms): 154 to 639 s each on 16 vCPUs (AMD EPYC, Intel Xeon).", "levels of the glass in the DFT code, once with HSE06 and twice with dielectric-dependent PBE0, 6 runs (105 atoms): 308 to 719 s each on 16 vCPUs (AMD EPYC, Intel Xeon).", "melt and quench of the insulator on the channel with PET-MAD, 10 runs (297 atoms): 724 to 1,535 s each on 16 vCPUs (AMD EPYC, Intel Xeon).", "r²SCAN relaxation of the stack in the DFT code, 10 runs (387 atoms): 436 to 2,059 s each on 16 vCPUs (AMD EPYC, Intel Xeon)."]}